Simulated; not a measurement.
{"material": "Hg in Cu", "family": "solutes and stacking faults in copper", "design": {"metal": "Cu", "solute": "Hg"}, "subject": "A solute's effect on the intrinsic stacking fault of an fcc metal", "method": "The DFT code: r²SCAN with PAW at 420 eV and Gaussian smearing of 0.2 eV, extrapolated to none. Periodic stacks of six close-packed layers of four atoms, with and without an intrinsic fault, have their atoms relaxed in a fixed cell, on a mesh of 15×15×5 k-points, or 17×17×6 in Cu. A solute's volume comes from the stress in a cube of 108 atoms, which the learned potential PET-OMat relaxes first. It has 6×6×6 k-points, or 3×3×3 where a solute off centre leaves too little symmetry, which moved three solutes' volumes by 0.3 to 0.8 Å³. Solutes from Ti to Co, Nb to Ru and Ta to Os are given a starting spin. If PET-OMat finds that a rattle lowers any stack with the solute, all four start from its rattled minima. Those stacks, and the ones with spin in Ag or Au, have 11×11×4 k-points, or 13×13×5 in Cu. Those with Fe or Co have 9×9×3, which moved their unrelaxed slopes by under 0.2 mJ/m². They are also relaxed from four random fillings of that atom's d shell, and the lowest state counts.", "check_against_measurements": {"summary": "Six pure metals' faults were compared with the medians of electron microscopy's values (among them Cockayne 1971, Stobbs 1971, Jenkins 1972, Carter 1977, Mills 1989 and Balk 2001), and the ratio between two of them was about 30% off. Five solutes' slopes were 1.6 mJ/m² off for each at.%, against 2.7 for predicting no change: Sn in Ag (Ruff 1967), and in Cu, where ours were all steeper, Al (Carter 1977 and others), Mn (Phil. Mag. A 56, 161, 1987), Zn (Howie 1961) and Ge (J. Phys. Soc. Japan 18 Suppl. II, 118, 1963), the last two being single alloys of 8 to 10 at.% that we set against other studies' pure Cu. A sixth, Mg in Al (Kritzinger 1967), whose measured change is within its own error, was missed by 36. Those slopes took the pure metal as the zero. After tests in thicker stacks the third layer replaced it, and the same five are then 0.95 mJ/m² off, which is no fresh test. Differences between solutes were tested only within Cu, while nothing checks a solute in Au or the added volume.", "properties": {"slope of the stacking-fault energy": {"bar": "missed, with an error of 1.6 mJ/m² on five solutes in Cu and Ag, which is just at the bar and beats the 2.7 of predicting no change, though counting an imprecise measurement in Al would make both about 15, and the slope's zero has since been changed", "least_change_taken_as_resolved": "2.4 mJ/m² per at.%"}}}, "limits": "All is at 0 K. The solute takes the place of a metal atom and lies at random, so it doesn't gather at the fault, and whether it would dissolve or precipitate isn't tested. Each solute has six images of itself two bond lengths away in its layer, with their spins parallel. The third layer is the slope's zero, which leaves out whatever the solute does from afar, as by swelling the lattice. For six solutes in Cu, five of them picked since their third layer lay far from the pure metal's value, stacks of twelve layers gave slopes within 1.0 mJ/m² of these with their own farthest layer as the zero, and within 2.6 with the pure metal as the zero. All four slopes that were checked in Cu were 0.4 to 1.2 mJ/m² too negative, so the sign of a slope smaller than that is unsure. Lower states are sought only in the stacks with Fe or Co, from four other starts, which may miss one. Any other cell with spin starts from one state.", "values": [{"property": "volume that one dissolved atom adds", "value": 9.758, "unit": "Å³"}, {"property": "stacking-fault energy of the pure metal", "value": 51.074, "unit": "mJ/m²"}, {"property": "slope of the stacking-fault energy", "value": -2.886, "unit": "mJ/m² per at.%"}], "report": "Cu is fcc here, with a = 3.577 Å and a bulk modulus of 163 GPa.\nIn the grain, Hg (in place of one Cu, 12 neighbours at 2.62 Å and the next at 3.59) changes the volume by +9.76 Å³, or +85% of one Cu atom's. The learned potential PET-OMat relaxed that cell, and r²SCAN's forces on it were too small to ask for a further step.\nAt 0 K, the intrinsic stacking fault of pure Cu costs 51.1 mJ/m². With Hg as a quarter of the first, second or third layer from the fault, it costs 25.4, 43.5 or 52.5. In so thin a stack the solute's images can shift all three alike, so the third is taken as the zero. A random solution has the first two's differences from it on both sides of the fault, so each at.% changes the fault's energy by -2.89 mJ/m².", "cells": [{"cell": "clean grain", "dft_version": "0.2.0", "k_mesh": [6, 6, 6], "energy_eV": -716173.368090774, "stress_GPa": [[-0.0239, 0.0, -0.0], [0.0, -0.0239, -0.0], [-0.0, -0.0, -0.0239]], "total_site_moment_bohr_magnetons": 0.0, "start_made_by": "the ideal lattice", "start_angstrom": {"symbols": ["Cu", "Cu", "Cu", "Cu", "Cu", "Cu", "Cu", "Cu", "Cu", "Cu", "Cu", "Cu", "Cu", "Cu", "Cu", "Cu", "Cu", "Cu", "Cu", "Cu", "Cu", "Cu", "Cu", "Cu", "Cu", "Cu", "Cu", "Cu", "Cu", "Cu", "Cu", "Cu", "Cu", "Cu", "Cu", "Cu", "Cu", "Cu", "Cu", "Cu", "Cu", "Cu", "Cu", "Cu", "Cu", "Cu", "Cu", "Cu", "Cu", "Cu", "Cu", "Cu", "Cu", "Cu", "Cu", "Cu", "Cu", "Cu", "Cu", "Cu", "Cu", "Cu", "Cu", "Cu", "Cu", "Cu", "Cu", "Cu", "Cu", "Cu", "Cu", "Cu", "Cu", "Cu", "Cu", "Cu", "Cu", "Cu", "Cu", "Cu", "Cu", "Cu", "Cu", "Cu", "Cu", "Cu", "Cu", "Cu", "Cu", "Cu", "Cu", "Cu", "Cu", "Cu", "Cu", "Cu", "Cu", "Cu", "Cu", "Cu", "Cu", "Cu", "Cu", "Cu", "Cu", "Cu", "Cu", "Cu"], "cell": [[10.7304, 0.0, 0.0], [0.0, 10.7304, 0.0], [0.0, 0.0, 10.7304]], "positions": [[0.0, 0.0, 0.0], [0.0, 1.7884, 1.7884], [1.7884, 0.0, 1.7884], [1.7884, 1.7884, 0.0], [0.0, 0.0, 3.5768], [0.0, 1.7884, 5.3652], [1.7884, 0.0, 5.3652], [1.7884, 1.7884, 3.5768], [0.0, 0.0, 7.1536], [0.0, 1.7884, 8.942], [1.7884, 0.0, 8.942], [1.7884, 1.7884, 7.1536], [0.0, 3.5768, 0.0], [0.0, 5.3652, 1.7884], [1.7884, 3.5768, 1.7884], [1.7884, 5.3652, 0.0], [0.0, 3.5768, 3.5768], [0.0, 5.3652, 5.3652], [1.7884, 3.5768, 5.3652], [1.7884, 5.3652, 3.5768], [0.0, 3.5768, 7.1536], [0.0, 5.3652, 8.942], [1.7884, 3.5768, 8.942], [1.7884, 5.3652, 7.1536], [0.0, 7.1536, 0.0], [0.0, 8.942, 1.7884], [1.7884, 7.1536, 1.7884], [1.7884, 8.942, 0.0], [0.0, 7.1536, 3.5768], [0.0, 8.942, 5.3652], [1.7884, 7.1536, 5.3652], [1.7884, 8.942, 3.5768], [0.0, 7.1536, 7.1536], [0.0, 8.942, 8.942], [1.7884, 7.1536, 8.942], [1.7884, 8.942, 7.1536], [3.5768, 0.0, 0.0], [3.5768, 1.7884, 1.7884], [5.3652, 0.0, 1.7884], [5.3652, 1.7884, 0.0], [3.5768, 0.0, 3.5768], [3.5768, 1.7884, 5.3652], [5.3652, 0.0, 5.3652], [5.3652, 1.7884, 3.5768], [3.5768, 0.0, 7.1536], [3.5768, 1.7884, 8.942], [5.3652, 0.0, 8.942], [5.3652, 1.7884, 7.1536], [3.5768, 3.5768, 0.0], [3.5768, 5.3652, 1.7884], [5.3652, 3.5768, 1.7884], [5.3652, 5.3652, 0.0], [3.5768, 3.5768, 3.5768], [3.5768, 5.3652, 5.3652], [5.3652, 3.5768, 5.3652], [5.3652, 5.3652, 3.5768], [3.5768, 3.5768, 7.1536], [3.5768, 5.3652, 8.942], [5.3652, 3.5768, 8.942], [5.3652, 5.3652, 7.1536], [3.5768, 7.1536, 0.0], [3.5768, 8.942, 1.7884], [5.3652, 7.1536, 1.7884], [5.3652, 8.942, 0.0], [3.5768, 7.1536, 3.5768], [3.5768, 8.942, 5.3652], [5.3652, 7.1536, 5.3652], [5.3652, 8.942, 3.5768], [3.5768, 7.1536, 7.1536], [3.5768, 8.942, 8.942], [5.3652, 7.1536, 8.942], [5.3652, 8.942, 7.1536], [7.1536, 0.0, 0.0], [7.1536, 1.7884, 1.7884], [8.942, 0.0, 1.7884], [8.942, 1.7884, 0.0], [7.1536, 0.0, 3.5768], [7.1536, 1.7884, 5.3652], [8.942, 0.0, 5.3652], [8.942, 1.7884, 3.5768], [7.1536, 0.0, 7.1536], [7.1536, 1.7884, 8.942], [8.942, 0.0, 8.942], [8.942, 1.7884, 7.1536], [7.1536, 3.5768, 0.0], [7.1536, 5.3652, 1.7884], [8.942, 3.5768, 1.7884], [8.942, 5.3652, 0.0], [7.1536, 3.5768, 3.5768], [7.1536, 5.3652, 5.3652], [8.942, 3.5768, 5.3652], [8.942, 5.3652, 3.5768], [7.1536, 3.5768, 7.1536], [7.1536, 5.3652, 8.942], [8.942, 3.5768, 8.942], [8.942, 5.3652, 7.1536], [7.1536, 7.1536, 0.0], [7.1536, 8.942, 1.7884], [8.942, 7.1536, 1.7884], [8.942, 8.942, 0.0], [7.1536, 7.1536, 3.5768], [7.1536, 8.942, 5.3652], [8.942, 7.1536, 5.3652], [8.942, 8.942, 3.5768], [7.1536, 7.1536, 7.1536], [7.1536, 8.942, 8.942], [8.942, 7.1536, 8.942], [8.942, 8.942, 7.1536]]}, "relaxed_by_dft_angstrom": {"symbols": ["Cu", "Cu", "Cu", "Cu", "Cu", "Cu", "Cu", "Cu", "Cu", "Cu", "Cu", "Cu", "Cu", "Cu", "Cu", "Cu", "Cu", "Cu", "Cu", "Cu", "Cu", "Cu", "Cu", "Cu", "Cu", "Cu", "Cu", "Cu", "Cu", "Cu", "Cu", "Cu", "Cu", "Cu", "Cu", "Cu", "Cu", "Cu", "Cu", "Cu", "Cu", "Cu", "Cu", "Cu", "Cu", "Cu", "Cu", "Cu", "Cu", "Cu", "Cu", "Cu", "Cu", "Cu", "Cu", "Cu", "Cu", "Cu", "Cu", "Cu", "Cu", "Cu", "Cu", "Cu", "Cu", "Cu", "Cu", "Cu", "Cu", "Cu", "Cu", "Cu", "Cu", "Cu", "Cu", "Cu", "Cu", "Cu", "Cu", "Cu", "Cu", "Cu", "Cu", "Cu", "Cu", "Cu", "Cu", "Cu", "Cu", "Cu", "Cu", "Cu", "Cu", "Cu", "Cu", "Cu", "Cu", "Cu", "Cu", "Cu", "Cu", "Cu", "Cu", "Cu", "Cu", "Cu", "Cu", "Cu"], "cell": [[10.7304, 0.0, 0.0], [0.0, 10.7304, 0.0], [0.0, 0.0, 10.7304]], "positions": [[-0.0, -0.0, -0.0], [-0.0, 1.7884, 1.7884], [1.7884, -0.0, 1.7884], [1.7884, 1.7884, -0.0], [-0.0, -0.0, 3.5768], [-0.0, 1.7884, 5.3652], [1.7884, -0.0, 5.3652], [1.7884, 1.7884, 3.5768], [-0.0, -0.0, 7.1536], [-0.0, 1.7884, 8.942], [1.7884, -0.0, 8.942], [1.7884, 1.7884, 7.1536], [-0.0, 3.5768, -0.0], [-0.0, 5.3652, 1.7884], [1.7884, 3.5768, 1.7884], [1.7884, 5.3652, -0.0], [-0.0, 3.5768, 3.5768], [-0.0, 5.3652, 5.3652], [1.7884, 3.5768, 5.3652], [1.7884, 5.3652, 3.5768], [-0.0, 3.5768, 7.1536], [-0.0, 5.3652, 8.942], [1.7884, 3.5768, 8.942], [1.7884, 5.3652, 7.1536], [-0.0, 7.1536, -0.0], [-0.0, 8.942, 1.7884], [1.7884, 7.1536, 1.7884], [1.7884, 8.942, -0.0], [-0.0, 7.1536, 3.5768], [-0.0, 8.942, 5.3652], [1.7884, 7.1536, 5.3652], [1.7884, 8.942, 3.5768], [-0.0, 7.1536, 7.1536], [-0.0, 8.942, 8.942], [1.7884, 7.1536, 8.942], [1.7884, 8.942, 7.1536], [3.5768, -0.0, -0.0], [3.5768, 1.7884, 1.7884], [5.3652, -0.0, 1.7884], [5.3652, 1.7884, -0.0], [3.5768, -0.0, 3.5768], [3.5768, 1.7884, 5.3652], [5.3652, -0.0, 5.3652], [5.3652, 1.7884, 3.5768], [3.5768, -0.0, 7.1536], [3.5768, 1.7884, 8.942], [5.3652, -0.0, 8.942], [5.3652, 1.7884, 7.1536], [3.5768, 3.5768, -0.0], [3.5768, 5.3652, 1.7884], [5.3652, 3.5768, 1.7884], [5.3652, 5.3652, -0.0], [3.5768, 3.5768, 3.5768], [3.5768, 5.3652, 5.3652], [5.3652, 3.5768, 5.3652], [5.3652, 5.3652, 3.5768], [3.5768, 3.5768, 7.1536], [3.5768, 5.3652, 8.942], [5.3652, 3.5768, 8.942], [5.3652, 5.3652, 7.1536], [3.5768, 7.1536, -0.0], [3.5768, 8.942, 1.7884], [5.3652, 7.1536, 1.7884], [5.3652, 8.942, -0.0], [3.5768, 7.1536, 3.5768], [3.5768, 8.942, 5.3652], [5.3652, 7.1536, 5.3652], [5.3652, 8.942, 3.5768], [3.5768, 7.1536, 7.1536], [3.5768, 8.942, 8.942], [5.3652, 7.1536, 8.942], [5.3652, 8.942, 7.1536], [7.1536, -0.0, -0.0], [7.1536, 1.7884, 1.7884], [8.942, -0.0, 1.7884], [8.942, 1.7884, -0.0], [7.1536, -0.0, 3.5768], [7.1536, 1.7884, 5.3652], [8.942, -0.0, 5.3652], [8.942, 1.7884, 3.5768], [7.1536, -0.0, 7.1536], [7.1536, 1.7884, 8.942], [8.942, -0.0, 8.942], [8.942, 1.7884, 7.1536], [7.1536, 3.5768, -0.0], [7.1536, 5.3652, 1.7884], [8.942, 3.5768, 1.7884], [8.942, 5.3652, -0.0], [7.1536, 3.5768, 3.5768], [7.1536, 5.3652, 5.3652], [8.942, 3.5768, 5.3652], [8.942, 5.3652, 3.5768], [7.1536, 3.5768, 7.1536], [7.1536, 5.3652, 8.942], [8.942, 3.5768, 8.942], [8.942, 5.3652, 7.1536], [7.1536, 7.1536, -0.0], [7.1536, 8.942, 1.7884], [8.942, 7.1536, 1.7884], [8.942, 8.942, -0.0], [7.1536, 7.1536, 3.5768], [7.1536, 8.942, 5.3652], [8.942, 7.1536, 5.3652], [8.942, 8.942, 3.5768], [7.1536, 7.1536, 7.1536], [7.1536, 8.942, 8.942], [8.942, 7.1536, 8.942], [8.942, 8.942, 7.1536]]}}, {"cell": "grain with one Hg", "site": "in place of one Cu, 12 neighbours at 2.62 Å and the next at 3.59", "energy_from_the_grain_eV": 0.0, "k_mesh": [6, 6, 6], "energy_eV": -723369.1176660832, "stress_GPa": [[-1.3129, -0.0, -0.0], [-0.0, -1.3129, -0.0], [-0.0, -0.0, -1.3129]], "total_site_moment_bohr_magnetons": 0.0, "start_made_by": "relaxation in the learned potential PET-OMat", "start_angstrom": {"symbols": ["Hg", "Cu", "Cu", "Cu", "Cu", "Cu", "Cu", "Cu", "Cu", "Cu", "Cu", "Cu", "Cu", "Cu", "Cu", "Cu", "Cu", "Cu", "Cu", "Cu", "Cu", "Cu", "Cu", "Cu", "Cu", "Cu", "Cu", "Cu", "Cu", "Cu", "Cu", "Cu", "Cu", "Cu", "Cu", "Cu", "Cu", "Cu", "Cu", "Cu", "Cu", "Cu", "Cu", "Cu", "Cu", "Cu", "Cu", "Cu", "Cu", "Cu", "Cu", "Cu", "Cu", "Cu", "Cu", "Cu", "Cu", "Cu", "Cu", "Cu", "Cu", "Cu", "Cu", "Cu", "Cu", "Cu", "Cu", "Cu", "Cu", "Cu", "Cu", "Cu", "Cu", "Cu", "Cu", "Cu", "Cu", "Cu", "Cu", "Cu", "Cu", "Cu", "Cu", "Cu", "Cu", "Cu", "Cu", "Cu", "Cu", "Cu", "Cu", "Cu", "Cu", "Cu", "Cu", "Cu", "Cu", "Cu", "Cu", "Cu", "Cu", "Cu", "Cu", "Cu", "Cu", "Cu", "Cu", "Cu"], "cell": [[10.7304, 0.0, 0.0], [0.0, 10.7304, 0.0], [0.0, 0.0, 10.7304]], "positions": [[0.001141, 0.002503, 0.005775], [0.001141, 1.855269, 1.858541], [1.853907, 0.002503, 1.858541], [1.853907, 1.855269, 0.005775], [0.001141, 0.002503, 3.59093], [0.001141, 1.794948, 5.370975], [1.793586, 0.002503, 5.370975], [1.800154, 1.801516, 3.598796], [0.001141, 0.002503, 7.15102], [0.001141, 1.855269, 8.883409], [1.853907, 0.002503, 8.883409], [1.800154, 1.801516, 7.143154], [0.001141, 3.587658, 0.005775], [0.001141, 5.367703, 1.79822], [1.800154, 3.595525, 1.804788], [1.793586, 5.367703, 0.005775], [0.001141, 3.59816, 3.601432], [0.001141, 5.367703, 5.370975], [1.795904, 3.585744, 5.370975], [1.795904, 5.367703, 3.589016], [0.001141, 3.59816, 7.140518], [0.001141, 5.367703, 8.94373], [1.800154, 3.595525, 8.937162], [1.795904, 5.367703, 7.152934], [0.001141, 7.147748, 0.005775], [0.001141, 8.880138, 1.858541], [1.800154, 7.139882, 1.804788], [1.853907, 8.880138, 0.005775], [0.001141, 7.137246, 3.601432], [0.001141, 8.940459, 5.370975], [1.795904, 7.149662, 5.370975], [1.800154, 8.933891, 3.598796], [0.001141, 7.137246, 7.140518], [0.001141, 8.880138, 8.883409], [1.800154, 7.139882, 8.937162], [1.800154, 8.933891, 7.143154], [3.586296, 0.002503, 0.005775], [3.594163, 1.801516, 1.804788], [5.366341, 0.002503, 1.79822], [5.366341, 1.794948, 0.005775], [3.596798, 0.002503, 3.601432], [3.584382, 1.797266, 5.370975], [5.366341, 0.002503, 5.370975], [5.366341, 1.797266, 3.589016], [3.596798, 0.002503, 7.140518], [3.594163, 1.801516, 8.937162], [5.366341, 0.002503, 8.94373], [5.366341, 1.797266, 7.152934], [3.596798, 3.59816, 0.005775], [3.584382, 5.367703, 1.800537], [5.366341, 3.585744, 1.800537], [5.366341, 5.367703, 0.005775], [3.583613, 3.584975, 3.588246], [3.582483, 5.367703, 5.370975], [5.366341, 3.583844, 5.370975], [5.366341, 5.367703, 3.587116], [3.583613, 3.584975, 7.153703], [3.584382, 5.367703, 8.941413], [5.366341, 3.585744, 8.941413], [5.366341, 5.367703, 7.154834], [3.596798, 7.137246, 0.005775], [3.594163, 8.933891, 1.804788], [5.366341, 7.149662, 1.800537], [5.366341, 8.940459, 0.005775], [3.583613, 7.150432, 3.588246], [3.584382, 8.938141, 5.370975], [5.366341, 7.151562, 5.370975], [5.366341, 8.938141, 3.589016], [3.583613, 7.150432, 7.153703], [3.594163, 8.933891, 8.937162], [5.366341, 7.149662, 8.941413], [5.366341, 8.938141, 7.152934], [7.146387, 0.002503, 0.005775], [7.13852, 1.801516, 1.804788], [8.878776, 0.002503, 1.858541], [8.878776, 1.855269, 0.005775], [7.135885, 0.002503, 3.601432], [7.148301, 1.797266, 5.370975], [8.939097, 0.002503, 5.370975], [8.932529, 1.801516, 3.598796], [7.135885, 0.002503, 7.140518], [7.13852, 1.801516, 8.937162], [8.878776, 0.002503, 8.883409], [8.932529, 1.801516, 7.143154], [7.135885, 3.59816, 0.005775], [7.148301, 5.367703, 1.800537], [8.932529, 3.595525, 1.804788], [8.939097, 5.367703, 0.005775], [7.14907, 3.584975, 3.588246], [7.1502, 5.367703, 5.370975], [8.936779, 3.585744, 5.370975], [8.936779, 5.367703, 3.589016], [7.14907, 3.584975, 7.153703], [7.148301, 5.367703, 8.941413], [8.932529, 3.595525, 8.937162], [8.936779, 5.367703, 7.152934], [7.135885, 7.137246, 0.005775], [7.13852, 8.933891, 1.804788], [8.932529, 7.139882, 1.804788], [8.878776, 8.880138, 0.005775], [7.14907, 7.150432, 3.588246], [7.148301, 8.938141, 5.370975], [8.936779, 7.149662, 5.370975], [8.932529, 8.933891, 3.598796], [7.14907, 7.150432, 7.153703], [7.13852, 8.933891, 8.937162], [8.932529, 7.139882, 8.937162], [8.932529, 8.933891, 7.143154]]}, "relaxed_by_dft_angstrom": {"symbols": ["Hg", "Cu", "Cu", "Cu", "Cu", "Cu", "Cu", "Cu", "Cu", "Cu", "Cu", "Cu", "Cu", "Cu", "Cu", "Cu", "Cu", "Cu", "Cu", "Cu", "Cu", "Cu", "Cu", "Cu", "Cu", "Cu", "Cu", "Cu", "Cu", "Cu", "Cu", "Cu", "Cu", "Cu", "Cu", "Cu", "Cu", "Cu", "Cu", "Cu", "Cu", "Cu", "Cu", "Cu", "Cu", "Cu", "Cu", "Cu", "Cu", "Cu", "Cu", "Cu", "Cu", "Cu", "Cu", "Cu", "Cu", "Cu", "Cu", "Cu", "Cu", "Cu", "Cu", "Cu", "Cu", "Cu", "Cu", "Cu", "Cu", "Cu", "Cu", "Cu", "Cu", "Cu", "Cu", "Cu", "Cu", "Cu", "Cu", "Cu", "Cu", "Cu", "Cu", "Cu", "Cu", "Cu", "Cu", "Cu", "Cu", "Cu", "Cu", "Cu", "Cu", "Cu", "Cu", "Cu", "Cu", "Cu", "Cu", "Cu", "Cu", "Cu", "Cu", "Cu", "Cu", "Cu", "Cu", "Cu"], "cell": [[10.7304, 0.0, 0.0], [0.0, 10.7304, 0.0], [0.0, 0.0, 10.7304]], "positions": [[0.001141, 0.002503, 0.005775], [0.001141, 1.855269, 1.858541], [1.853907, 0.002503, 1.858541], [1.853907, 1.855269, 0.005775], [0.001141, 0.002503, 3.59093], [0.001141, 1.794948, 5.370975], [1.793586, 0.002503, 5.370975], [1.800154, 1.801516, 3.598796], [0.001141, 0.002503, 7.15102], [0.001141, 1.855269, 8.883409], [1.853907, 0.002503, 8.883409], [1.800154, 1.801516, 7.143154], [0.001141, 3.587658, 0.005775], [0.001141, 5.367703, 1.79822], [1.800154, 3.595525, 1.804788], [1.793586, 5.367703, 0.005775], [0.001141, 3.59816, 3.601432], [0.001141, 5.367703, 5.370975], [1.795904, 3.585744, 5.370975], [1.795904, 5.367703, 3.589016], [0.001141, 3.59816, 7.140518], [0.001141, 5.367703, 8.94373], [1.800154, 3.595525, 8.937162], [1.795904, 5.367703, 7.152934], [0.001141, 7.147748, 0.005775], [0.001141, 8.880138, 1.858541], [1.800154, 7.139882, 1.804788], [1.853907, 8.880138, 0.005775], [0.001141, 7.137246, 3.601432], [0.001141, 8.940459, 5.370975], [1.795904, 7.149662, 5.370975], [1.800154, 8.933891, 3.598796], [0.001141, 7.137246, 7.140518], [0.001141, 8.880138, 8.883409], [1.800154, 7.139882, 8.937162], [1.800154, 8.933891, 7.143154], [3.586296, 0.002503, 0.005775], [3.594163, 1.801516, 1.804788], [5.366341, 0.002503, 1.79822], [5.366341, 1.794948, 0.005775], [3.596798, 0.002503, 3.601432], [3.584382, 1.797266, 5.370975], [5.366341, 0.002503, 5.370975], [5.366341, 1.797266, 3.589016], [3.596798, 0.002503, 7.140518], [3.594163, 1.801516, 8.937162], [5.366341, 0.002503, 8.94373], [5.366341, 1.797266, 7.152934], [3.596798, 3.59816, 0.005775], [3.584382, 5.367703, 1.800537], [5.366341, 3.585744, 1.800537], [5.366341, 5.367703, 0.005775], [3.583613, 3.584975, 3.588246], [3.582483, 5.367703, 5.370975], [5.366341, 3.583844, 5.370975], [5.366341, 5.367703, 3.587116], [3.583613, 3.584975, 7.153703], [3.584382, 5.367703, 8.941413], [5.366341, 3.585744, 8.941413], [5.366341, 5.367703, 7.154834], [3.596798, 7.137246, 0.005775], [3.594163, 8.933891, 1.804788], [5.366341, 7.149662, 1.800537], [5.366341, 8.940459, 0.005775], [3.583613, 7.150432, 3.588246], [3.584382, 8.938141, 5.370975], [5.366341, 7.151562, 5.370975], [5.366341, 8.938141, 3.589016], [3.583613, 7.150432, 7.153703], [3.594163, 8.933891, 8.937162], [5.366341, 7.149662, 8.941413], [5.366341, 8.938141, 7.152934], [7.146386, 0.002503, 0.005775], [7.13852, 1.801516, 1.804788], [8.878776, 0.002503, 1.858541], [8.878776, 1.855269, 0.005775], [7.135884, 0.002503, 3.601432], [7.1483, 1.797266, 5.370975], [8.939097, 0.002503, 5.370975], [8.932529, 1.801516, 3.598796], [7.135884, 0.002503, 7.140518], [7.13852, 1.801516, 8.937162], [8.878776, 0.002503, 8.883409], [8.932529, 1.801516, 7.143154], [7.135884, 3.59816, 0.005775], [7.1483, 5.367703, 1.800537], [8.932529, 3.595525, 1.804788], [8.939097, 5.367703, 0.005775], [7.14907, 3.584975, 3.588246], [7.1502, 5.367703, 5.370975], [8.936779, 3.585744, 5.370975], [8.936779, 5.367703, 3.589016], [7.14907, 3.584975, 7.153703], [7.1483, 5.367703, 8.941413], [8.932529, 3.595525, 8.937162], [8.936779, 5.367703, 7.152934], [7.135884, 7.137246, 0.005775], [7.13852, 8.933891, 1.804788], [8.932529, 7.139882, 1.804788], [8.878776, 8.880138, 0.005775], [7.14907, 7.150432, 3.588246], [7.1483, 8.938141, 5.370975], [8.936779, 7.149662, 5.370975], [8.932529, 8.933891, 3.598796], [7.14907, 7.150432, 7.153703], [7.13852, 8.933891, 8.937162], [8.932529, 7.139882, 8.937162], [8.932529, 8.933891, 7.143154]]}}, {"cell": "close-packed stack, pure, with no fault", "dft_version": "0.2.0", "k_mesh": [17, 17, 6], "energy_eV": -159149.63501118048, "stress_GPa": [[0.0188, -0.0, 0.0], [-0.0, 0.0188, -0.0], [0.0, -0.0, -0.026]], "total_site_moment_bohr_magnetons": 0.0, "start_made_by": "the ideal lattice", "start_angstrom": {"symbols": ["Cu", "Cu", "Cu", "Cu", "Cu", "Cu", "Cu", "Cu", "Cu", "Cu", "Cu", "Cu", "Cu", "Cu", "Cu", "Cu", "Cu", "Cu", "Cu", "Cu", "Cu", "Cu", "Cu", "Cu"], "cell": [[5.058642, -0.0, 0.0], [2.529321, 4.380912, 0.0], [0.0, -0.0, 12.391091]], "positions": [[0.0, 0.0, 0.0], [1.26466, 2.190456, 0.0], [2.529321, -0.0, 0.0], [3.793981, 2.190456, 0.0], [1.26466, 0.730152, 2.065182], [2.529321, 2.920608, 2.065182], [3.793981, 0.730152, 2.065182], [5.058642, 2.920608, 2.065182], [2.529321, 1.460304, 4.130364], [3.793981, 3.65076, 4.130364], [5.058642, 1.460304, 4.130364], [6.323302, 3.65076, 4.130364], [3.793981, 2.190456, 6.195546], [2.529321, -0.0, 6.195546], [1.26466, 2.190456, 6.195546], [0.0, -0.0, 6.195546], [5.058642, 2.920608, 8.260728], [3.793981, 0.730152, 8.260728], [2.529321, 2.920608, 8.260728], [1.26466, 0.730152, 8.260728], [6.323302, 3.65076, 10.32591], [5.058642, 1.460304, 10.32591], [3.793981, 3.65076, 10.32591], [2.529321, 1.460304, 10.32591]]}, "relaxed_by_dft_angstrom": {"symbols": ["Cu", "Cu", "Cu", "Cu", "Cu", "Cu", "Cu", "Cu", "Cu", "Cu", "Cu", "Cu", "Cu", "Cu", "Cu", "Cu", "Cu", "Cu", "Cu", "Cu", "Cu", "Cu", "Cu", "Cu"], "cell": [[5.058642, 0.0, 0.0], [2.529321, 4.380912, 0.0], [0.0, 0.0, 12.391091]], "positions": [[-0.0, -0.0, 0.0], [1.26466, 2.190456, 0.0], [2.529321, -0.0, 0.0], [3.793981, 2.190456, 0.0], [1.26466, 0.730152, 2.065182], [2.529321, 2.920608, 2.065182], [3.793981, 0.730152, 2.065182], [5.058642, 2.920608, 2.065182], [2.529321, 1.460304, 4.130364], [3.793981, 3.65076, 4.130364], [5.058642, 1.460304, 4.130364], [6.323302, 3.65076, 4.130364], [3.793981, 2.190456, 6.195546], [2.529321, -0.0, 6.195546], [1.26466, 2.190456, 6.195546], [-0.0, -0.0, 6.195546], [5.058642, 2.920608, 8.260728], [3.793981, 0.730152, 8.260728], [2.529321, 2.920608, 8.260728], [1.26466, 0.730152, 8.260728], [6.323302, 3.65076, 10.32591], [5.058642, 1.460304, 10.32591], [3.793981, 3.65076, 10.32591], [2.529321, 1.460304, 10.32591]]}}, {"cell": "close-packed stack, pure, with a fault", "dft_version": "0.2.0", "k_mesh": [17, 17, 6], "energy_eV": -159149.56436518327, "stress_GPa": [[0.0863, -0.001, 0.0045], [-0.001, 0.0851, -0.0026], [0.0045, -0.0026, -0.3107]], "total_site_moment_bohr_magnetons": 0.0, "start_made_by": "the ideal lattice", "start_angstrom": {"symbols": ["Cu", "Cu", "Cu", "Cu", "Cu", "Cu", "Cu", "Cu", "Cu", "Cu", "Cu", "Cu", "Cu", "Cu", "Cu", "Cu", "Cu", "Cu", "Cu", "Cu", "Cu", "Cu", "Cu", "Cu"], "cell": [[5.058642, -0.0, 0.0], [2.529321, 4.380912, 0.0], [-1.26466, 0.730152, 12.391091]], "positions": [[0.0, 0.0, 0.0], [1.26466, 2.190456, 0.0], [2.529321, -0.0, 0.0], [3.793981, 2.190456, 0.0], [1.26466, 0.730152, 2.065182], [2.529321, 2.920608, 2.065182], [3.793981, 0.730152, 2.065182], [5.058642, 2.920608, 2.065182], [2.529321, 1.460304, 4.130364], [3.793981, 3.65076, 4.130364], [5.058642, 1.460304, 4.130364], [6.323302, 3.65076, 4.130364], [3.793981, 2.190456, 6.195546], [5.058642, 4.380912, 6.195546], [1.26466, 2.190456, 6.195546], [2.529321, 4.380912, 6.195546], [5.058642, 2.920608, 8.260728], [3.793981, 0.730152, 8.260728], [2.529321, 2.920608, 8.260728], [1.26466, 0.730152, 8.260728], [1.26466, 3.65076, 10.32591], [0.0, 1.460304, 10.32591], [3.793981, 3.65076, 10.32591], [2.529321, 1.460304, 10.32591]]}, "relaxed_by_dft_angstrom": {"symbols": ["Cu", "Cu", "Cu", "Cu", "Cu", "Cu", "Cu", "Cu", "Cu", "Cu", "Cu", "Cu", "Cu", "Cu", "Cu", "Cu", "Cu", "Cu", "Cu", "Cu", "Cu", "Cu", "Cu", "Cu"], "cell": [[5.058642, 0.0, 0.0], [2.529321, 4.380912, 0.0], [-1.26466, 0.730152, 12.391091]], "positions": [[2.9e-05, -1.7e-05, 0.003569], [1.264689, 2.190439, 0.003569], [2.52935, -1.7e-05, 0.003569], [3.79401, 2.190439, 0.003569], [1.264682, 0.730139, 2.069665], [2.529342, 2.920595, 2.069665], [3.794003, 0.730139, 2.069665], [5.058663, 2.920595, 2.069665], [2.52933, 1.460299, 4.131481], [3.793991, 3.650755, 4.131481], [5.058651, 1.460299, 4.131481], [6.323312, 3.650755, 4.131481], [3.793972, 2.190461, 6.194429], [5.058632, 4.380917, 6.194429], [1.264651, 2.190461, 6.194429], [2.529311, 4.380917, 6.194429], [5.05862, 2.920621, 8.256245], [3.79396, 0.730165, 8.256245], [2.529299, 2.920621, 8.256245], [1.264639, 0.730165, 8.256245], [1.264631, 3.650777, 10.322341], [-2.9e-05, 1.460321, 10.322341], [3.793952, 3.650777, 10.322341], [2.529292, 1.460321, 10.322341]]}}, {"cell": "close-packed stack, one Hg, with no fault", "k_mesh": [17, 17, 6], "energy_eV": -166345.33042361462, "stress_GPa": [[-0.2094, 0.0, -0.0], [0.0, -0.2094, -0.0], [-0.0, -0.0, 0.1717]], "total_site_moment_bohr_magnetons": 0.0, "start_made_by": "the ideal lattice", "start_angstrom": {"symbols": ["Hg", "Cu", "Cu", "Cu", "Cu", "Cu", "Cu", "Cu", "Cu", "Cu", "Cu", "Cu", "Cu", "Cu", "Cu", "Cu", "Cu", "Cu", "Cu", "Cu", "Cu", "Cu", "Cu", "Cu"], "cell": [[5.118039, 0.0, 0.0], [2.559019, 4.432352, 0.0], [0.0, 0.0, 12.536584]], "positions": [[0.0, 0.0, 0.0], [1.27951, 2.216176, 0.0], [2.559019, 0.0, 0.0], [3.838529, 2.216176, 0.0], [1.27951, 0.738725, 2.089431], [2.559019, 2.954901, 2.089431], [3.838529, 0.738725, 2.089431], [5.118039, 2.954901, 2.089431], [2.559019, 1.477451, 4.178861], [3.838529, 3.693626, 4.178861], [5.118039, 1.477451, 4.178861], [6.397549, 3.693626, 4.178861], [3.838529, 2.216176, 6.268292], [2.559019, 0.0, 6.268292], [1.27951, 2.216176, 6.268292], [0.0, 0.0, 6.268292], [5.118039, 2.954901, 8.357722], [3.838529, 0.738725, 8.357722], [2.559019, 2.954901, 8.357722], [1.27951, 0.738725, 8.357722], [6.397549, 3.693626, 10.447153], [5.118039, 1.477451, 10.447153], [3.838529, 3.693626, 10.447153], [2.559019, 1.477451, 10.447153]]}, "relaxed_by_dft_angstrom": {"symbols": ["Hg", "Cu", "Cu", "Cu", "Cu", "Cu", "Cu", "Cu", "Cu", "Cu", "Cu", "Cu", "Cu", "Cu", "Cu", "Cu", "Cu", "Cu", "Cu", "Cu", "Cu", "Cu", "Cu", "Cu"], "cell": [[5.118039, 0.0, 0.0], [2.559019, 4.432352, 0.0], [0.0, 0.0, 12.536584]], "positions": [[0.0, -0.0, -0.0], [1.27951, 2.216176, -0.0], [2.55902, -0.0, -0.0], [3.838529, 2.216176, -0.0], [1.306612, 0.754373, 2.189567], [2.559019, 2.923606, 2.189567], [3.811427, 0.754373, 2.189567], [5.118039, 2.954901, 2.118647], [2.559019, 1.477451, 4.236221], [3.842095, 3.691567, 4.211563], [5.118039, 1.481569, 4.211563], [6.393982, 3.691567, 4.211563], [3.838529, 2.216176, 6.268292], [2.55902, -0.0, 6.268292], [1.27951, 2.216176, 6.268292], [0.0, -0.0, 6.268292], [5.118039, 2.954901, 8.300363], [3.834963, 0.740784, 8.325021], [2.559019, 2.950783, 8.325021], [1.283076, 0.740784, 8.325021], [6.370446, 3.677979, 10.347016], [5.118039, 1.508745, 10.347016], [3.865631, 3.677979, 10.347016], [2.559019, 1.477451, 10.417937]]}}, {"cell": "close-packed stack, one Hg in layer 1 from a fault", "k_mesh": [17, 17, 6], "energy_eV": -166345.29446334785, "stress_GPa": [[-0.1057, -0.0011, 0.0102], [-0.0011, -0.107, -0.0059], [0.0102, -0.0059, -0.0097]], "total_site_moment_bohr_magnetons": 0.0, "start_made_by": "the ideal lattice", "start_angstrom": {"symbols": ["Hg", "Cu", "Cu", "Cu", "Cu", "Cu", "Cu", "Cu", "Cu", "Cu", "Cu", "Cu", "Cu", "Cu", "Cu", "Cu", "Cu", "Cu", "Cu", "Cu", "Cu", "Cu", "Cu", "Cu"], "cell": [[5.118039, 0.0, 0.0], [2.559019, 4.432352, 0.0], [-1.27951, 0.738725, 12.536584]], "positions": [[0.0, 0.0, 0.0], [1.27951, 2.216176, 0.0], [2.559019, 0.0, 0.0], [3.838529, 2.216176, 0.0], [1.27951, 0.738725, 2.089431], [2.559019, 2.954901, 2.089431], [3.838529, 0.738725, 2.089431], [5.118039, 2.954901, 2.089431], [2.559019, 1.477451, 4.178861], [3.838529, 3.693626, 4.178861], [5.118039, 1.477451, 4.178861], [6.397549, 3.693626, 4.178861], [3.838529, 2.216176, 6.268292], [5.118039, 4.432352, 6.268292], [1.27951, 2.216176, 6.268292], [2.559019, 4.432352, 6.268292], [5.118039, 2.954901, 8.357722], [3.838529, 0.738725, 8.357722], [2.559019, 2.954901, 8.357722], [1.27951, 0.738725, 8.357722], [1.27951, 3.693626, 10.447153], [-0.0, 1.477451, 10.447153], [3.838529, 3.693626, 10.447153], [2.559019, 1.477451, 10.447153]]}, "relaxed_by_dft_angstrom": {"symbols": ["Hg", "Cu", "Cu", "Cu", "Cu", "Cu", "Cu", "Cu", "Cu", "Cu", "Cu", "Cu", "Cu", "Cu", "Cu", "Cu", "Cu", "Cu", "Cu", "Cu", "Cu", "Cu", "Cu", "Cu"], "cell": [[5.118039, 0.0, 0.0], [2.559019, 4.432352, 0.0], [-1.27951, 0.738725, 12.536584]], "positions": [[-0.000262, 0.000151, 0.003315], [1.284397, 2.213354, 0.002992], [2.558886, 0.00595, 0.00316], [3.83331, 2.213316, 0.00316], [1.307078, 0.754911, 2.192979], [2.558786, 2.922934, 2.192979], [3.81084, 0.754712, 2.193395], [5.118034, 2.954904, 2.119548], [2.558688, 1.477642, 4.240331], [3.842997, 3.691047, 4.210403], [5.118206, 1.482763, 4.211646], [6.393031, 3.690825, 4.211646], [3.840767, 2.217515, 6.269009], [5.117998, 4.429744, 6.269009], [1.277326, 2.217436, 6.272099], [2.559105, 4.432302, 6.260124], [5.111995, 2.95839, 8.317461], [3.839336, 0.738259, 8.314704], [2.565062, 2.95916, 8.314197], [1.278843, 0.731363, 8.314197], [1.27998, 3.664292, 10.345423], [0.025639, 1.49171, 10.345423], [3.838532, 3.693624, 10.414503], [2.533969, 1.491913, 10.344134]]}}, {"cell": "close-packed stack, one Hg in layer 2 from a fault", "k_mesh": [17, 17, 6], "energy_eV": -166345.26882584635, "stress_GPa": [[-0.1329, -0.0004, 0.0119], [-0.0004, -0.1333, -0.0069], [0.0119, -0.0069, -0.0583]], "total_site_moment_bohr_magnetons": 0.0, "start_made_by": "the ideal lattice", "start_angstrom": {"symbols": ["Cu", "Cu", "Cu", "Cu", "Hg", "Cu", "Cu", "Cu", "Cu", "Cu", "Cu", "Cu", "Cu", "Cu", "Cu", "Cu", "Cu", "Cu", "Cu", "Cu", "Cu", "Cu", "Cu", "Cu"], "cell": [[5.118039, 0.0, 0.0], [2.559019, 4.432352, 0.0], [-1.27951, 0.738725, 12.536584]], "positions": [[0.0, 0.0, 0.0], [1.27951, 2.216176, 0.0], [2.559019, 0.0, 0.0], [3.838529, 2.216176, 0.0], [1.27951, 0.738725, 2.089431], [2.559019, 2.954901, 2.089431], [3.838529, 0.738725, 2.089431], [5.118039, 2.954901, 2.089431], [2.559019, 1.477451, 4.178861], [3.838529, 3.693626, 4.178861], [5.118039, 1.477451, 4.178861], [6.397549, 3.693626, 4.178861], [3.838529, 2.216176, 6.268292], [5.118039, 4.432352, 6.268292], [1.27951, 2.216176, 6.268292], [2.559019, 4.432352, 6.268292], [5.118039, 2.954901, 8.357722], [3.838529, 0.738725, 8.357722], [2.559019, 2.954901, 8.357722], [1.27951, 0.738725, 8.357722], [1.27951, 3.693626, 10.447153], [-0.0, 1.477451, 10.447153], [3.838529, 3.693626, 10.447153], [2.559019, 1.477451, 10.447153]]}, "relaxed_by_dft_angstrom": {"symbols": ["Cu", "Cu", "Cu", "Cu", "Hg", "Cu", "Cu", "Cu", "Cu", "Cu", "Cu", "Cu", "Cu", "Cu", "Cu", "Cu", "Cu", "Cu", "Cu", "Cu", "Cu", "Cu", "Cu", "Cu"], "cell": [[5.118039, 0.0, 0.0], [2.559019, 4.432352, 0.0], [-1.27951, 0.738725, 12.536584]], "positions": [[-0.025957, -0.014604, -0.095751], [1.279178, 2.245958, -0.095751], [2.584853, -0.014915, -0.095663], [3.83861, 2.216129, -0.028099], [1.279566, 0.738693, 2.093562], [2.559409, 2.954676, 2.093008], [3.838555, 0.739228, 2.093016], [5.117616, 2.954627, 2.093016], [2.586566, 1.493411, 4.27986], [3.83848, 3.66179, 4.27986], [5.090371, 1.493425, 4.279423], [6.397483, 3.693664, 4.20742], [3.838817, 2.21601, 6.327071], [5.122324, 4.429878, 6.299481], [1.27917, 2.221005, 6.298855], [2.554667, 4.430231, 6.298855], [5.120304, 2.95623, 8.356936], [3.838511, 0.736099, 8.356936], [2.556809, 2.956177, 8.353984], [1.279605, 0.73867, 8.348312], [1.285487, 3.690175, 10.407424], [0.000728, 1.47703, 10.405566], [3.832878, 3.690948, 10.404256], [2.558513, 1.483683, 10.404256]]}}, {"cell": "close-packed stack, one Hg in layer 3 from a fault", "k_mesh": [17, 17, 6], "energy_eV": -166345.2561046812, "stress_GPa": [[-0.1469, -0.0001, 0.0122], [-0.0001, -0.147, -0.007], [0.0122, -0.007, -0.0921]], "total_site_moment_bohr_magnetons": 0.0, "start_made_by": "the ideal lattice", "start_angstrom": {"symbols": ["Cu", "Cu", "Cu", "Cu", "Cu", "Cu", "Cu", "Cu", "Hg", "Cu", "Cu", "Cu", "Cu", "Cu", "Cu", "Cu", "Cu", "Cu", "Cu", "Cu", "Cu", "Cu", "Cu", "Cu"], "cell": [[5.118039, 0.0, 0.0], [2.559019, 4.432352, 0.0], [-1.27951, 0.738725, 12.536584]], "positions": [[0.0, 0.0, 0.0], [1.27951, 2.216176, 0.0], [2.559019, 0.0, 0.0], [3.838529, 2.216176, 0.0], [1.27951, 0.738725, 2.089431], [2.559019, 2.954901, 2.089431], [3.838529, 0.738725, 2.089431], [5.118039, 2.954901, 2.089431], [2.559019, 1.477451, 4.178861], [3.838529, 3.693626, 4.178861], [5.118039, 1.477451, 4.178861], [6.397549, 3.693626, 4.178861], [3.838529, 2.216176, 6.268292], [5.118039, 4.432352, 6.268292], [1.27951, 2.216176, 6.268292], [2.559019, 4.432352, 6.268292], [5.118039, 2.954901, 8.357722], [3.838529, 0.738725, 8.357722], [2.559019, 2.954901, 8.357722], [1.27951, 0.738725, 8.357722], [1.27951, 3.693626, 10.447153], [-0.0, 1.477451, 10.447153], [3.838529, 3.693626, 10.447153], [2.559019, 1.477451, 10.447153]]}, "relaxed_by_dft_angstrom": {"symbols": ["Cu", "Cu", "Cu", "Cu", "Cu", "Cu", "Cu", "Cu", "Hg", "Cu", "Cu", "Cu", "Cu", "Cu", "Cu", "Cu", "Cu", "Cu", "Cu", "Cu", "Cu", "Cu", "Cu", "Cu"], "cell": [[5.118039, 0.0, 0.0], [2.559019, 4.432352, 0.0], [-1.27951, 0.738725, 12.536584]], "positions": [[-0.000878, 0.000507, -0.055329], [1.276126, 2.218129, -0.028617], [2.559707, -0.003423, -0.028583], [3.841837, 2.217293, -0.028583], [1.252126, 0.722894, 1.993798], [2.559037, 2.986532, 1.993798], [3.866033, 0.722846, 1.994515], [5.118109, 2.954861, 2.064583], [2.558896, 1.477522, 4.180205], [3.838448, 3.693674, 4.179033], [5.117957, 1.477534, 4.179404], [6.397435, 3.693656, 4.179404], [3.865944, 2.232172, 6.367094], [5.117893, 4.400611, 6.367094], [1.251914, 2.232108, 6.366845], [2.558975, 4.432377, 6.295457], [5.11789, 2.954987, 8.41352], [3.842808, 0.736255, 8.385283], [2.559109, 2.95985, 8.385513], [1.275269, 0.736173, 8.385513], [1.281694, 3.692568, 10.445067], [0.002009, 1.476087, 10.445067], [3.836741, 3.694658, 10.44852], [2.557465, 1.478348, 10.437236]]}}], "run_times": ["r²SCAN equation of state in the DFT code (1 atoms): 16 s on 16 vCPUs (Intel Xeon).", "vibrations with the learned potential PET-OMat (108 atoms): 66 s on 16 vCPUs (Intel Xeon).", "search for sites, and vibrations, with the learned potential PET-OMat (108 atoms): 82 s on 16 vCPUs (AMD EPYC).", "r²SCAN relaxation, 4 runs (24 to 108 atoms): 39 to 156 s each on 16 vCPUs (AMD EPYC).", "r²SCAN relaxation, 4 runs (24 atoms): 69 to 605 s each on 60 vCPUs (AMD EPYC).", "search for states of lower symmetry with the learned potential PET-OMat (24 atoms): 24 s on 16 vCPUs (AMD EPYC)."]}